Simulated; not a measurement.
{"formula": "CuInZrS3", "space_group": "P2_1/m", "property": "elastic stiffness", "method": {"name": "r²SCAN, from the stresses under strains of about 1% with the atoms relaxed, at 0 K", "program": "dft", "known_error": "In our tests of r²SCAN on semiconductors and insulators without moments, the bulk modulus was typically 6% from the measured one (167 crystals), and the shear modulus 4%, mostly too high (57)."}, "notes": ["The constants are the independent ones, in Voigt's notation, with x along a and y in the plane of a and b.", "The first three moduli are a polycrystal's, as Hill's means of Reuss's and Voigt's bounds, and they give the sound speeds and the Debye temperature. The hydrostatic bulk modulus is a single crystal's, in the limit of zero pressure. The minimum conductivity is Cahill's estimate of what vibrations alone would carry in the same solid fully disordered, at high temperature, and isn't the crystal's.", "An elastically stable crystal can still have unstable vibrations.", "The remaining notes are on the crystal's structure and ground state.", "r²SCAN puts Cu's and Ag's filled d levels too high, so such a compound's gap is typically 0.6 to 1.1 eV too narrow, and can close."], "structure": {"cell": {"a": 8.5, "b": 3.725, "c": 8.934, "beta": 110.17}, "sites": [["Cu", "2e", 0.0817, 0.25, 0.1022], ["In", "2e", 0.2173, 0.25, 0.75], ["Zr", "2e", 0.6847, 0.25, 0.6633], ["S", "2e", 0.1203, 0.25, 0.3695], ["S", "2e", 0.534, 0.25, 0.3476], ["S", "2e", 0.7865, 0.25, 0.9619]], "relaxed_in": "r²SCAN", "starting_structure": "a calculated one from the Alexandria database"}, "values": {"bulk_modulus_GPa": 40.6, "shear_modulus_GPa": 23.1, "young_modulus_GPa": 58.2, "poisson_ratio": 0.26, "elastically_stable": true, "elastic_constants_GPa": {"C11": 49.7, "C12": 22.8, "C13": 31.5, "C22": 108, "C23": 22.6, "C33": 75.2, "C44": 26.5, "C55": 24.7, "C66": 22.7, "C15": 3.4, "C25": 4.0, "C35": 15.0, "C46": 7.0}, "density_g_per_cm3": 4.58, "hydrostatic_bulk_modulus_GPa": 38.3, "bulk_modulus_bounds_GPa": [38.3, 43.0], "shear_modulus_bounds_GPa": [20.9, 25.2], "universal_anisotropy_index": 1.1, "bulk_over_shear_modulus": 1.76, "young_moduli_along_x_y_z_GPa": [34.4, 96.6, 48.0], "linear_compressibilities_along_x_y_z_per_TPa": [13.5, 5.08, 7.57], "longitudinal_sound_speed_km_per_s": 3.95, "transverse_sound_speed_km_per_s": 2.25, "mean_sound_speed_km_per_s": 2.5, "debye_temperature_K": 265, "minimum_lattice_thermal_conductivity_W_per_m_K": 0.6}, "ground_state": {"method": "r²SCAN", "program": "dft", "energy_above_hull_meV_per_atom": 43, "magnetic_order": "none"}, "run_times": {"this_property": ["r²SCAN relaxation in a fixed cell for the elastic constants, 9 runs (12 atoms, 192 k-points): from 10 s (1 step) to 37 s (5 steps) on 16 vCPUs (AMD EPYC), summing to 3.9 min.", "r²SCAN single point for the elastic constants (12 atoms, 192 k-points): 7 s on 16 vCPUs (AMD EPYC).", "Together these used 64 vCPU-minutes."]}}